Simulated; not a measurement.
{"formula": "Cr2O3", "space_group": "R-3c", "property": "the elastic constants, and the bulk, shear and Young's moduli", "method": {"name": "small strains, starting from the crystal as relaxed in vdW-DF3-opt2", "program": "VASP 6.6.1", "run_in": "vdW-DF3-opt2", "as_run": ["VASP strained the relaxed crystal, in vdW-DF3-opt2."], "in_general": "The cell is strained slightly along each independent direction, its atoms are relaxed, and the elastic constants are read from the stresses, in the ground state's own method and magnetic order. The moduli are Hill's means for a dense polycrystal at 0 K. They say how a perfect crystal gives at first, and nothing of when it yields or breaks. Our DFT code, VASP or ABINIT gives the forces and stresses, and our own scripts fit the constants to them. Outside our DFT code they also relax the atoms, and they correct VASP's stress for its cutoff."}, "notes": ["VASP strained the relaxed crystal, in vdW-DF3-opt2."], "structure": {"cell": {"a": 4.89, "c": 13.752}, "sites": [["Cr", "12c", 0, 0, 0.1553], ["O", "18e", 0.3134, 0, 0.25]], "relaxed_in": "vdW-DF3-opt2", "starting_structure": "a measured one from the Crystallography Open Database"}, "values": {"bulk_modulus_in_GPa": 216, "shear_modulus_in_GPa": 99, "Young's_modulus_in_GPa": 257}, "notes_on_the_results": {"notes": ["Elastic constants in GPa (atoms relaxed under strains of about 1%, x along a and y in the plane of a and b): C₁₁ = 310, C₁₂ = 136, C₁₃ = 182, C₃₃ = 338, C₄₄ = 148, C₁₄ = −32.7.", "A polycrystal, by Hill's mean: bulk modulus 216 GPa, shear modulus 98.7 GPa, Young's modulus 257 GPa, Poisson's ratio 0.30."]}, "run_times": {"this_calculation": ["The learned potential PET-OMat, finite-difference Hessian to precondition DFT's relaxation, 5 runs (10 atoms): 11 to 12 s each on 4 vCPUs (AMD EPYC), summing to 56 s.", "VASP, vdW-DF3-opt2 relaxation in a fixed cell for the elastic constants, 5 runs (10 atoms, 6×6×6 k-mesh, spin-polarised): from 3.6 min (3 steps) to 11 min (5 steps) on 16 vCPUs, summing to 39 min.", "Together these used 10 vCPU-hours."]}}